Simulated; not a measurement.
{"material": "amorphous B₀.₆Hf₀.₄O₁.₄₆N₀.₁₆ on Si", "family": "amorphous insulators on silicon, germanium and other cubic channels", "design": {"channel": "Si", "host": "B", "guest": "Hf", "share": 0.4, "nitrogen": 0.1}, "what": "one periodic stack of amorphous B₀.₆Hf₀.₄O₁.₄₆N₀.₁₆ and Si(001), with two interfaces", "formula": "Hf20B30N10O86Si88", "method": "A stack is periodic, with two abrupt interfaces on Si(001), and has no native oxide, interlayer, hydrogen or fixed charge. The insulator has just enough extra anions to take the electrons of the faces' cut bonds. The insulator was melted and quenched between the faces by the learned potential PET-MAD, with every mass set to 25 u, under restraints that keep the channel whole, its back bonds free of anions, the anions apart and the film unpolarised. Then r²SCAN relaxed it for up to about eight steps at one k-point, with the channel's inner planes held, and lined up the two sides by the potentials at their atoms. The insulator's edges are medians over 6 cells of the glass alone, which PET-MAD quenched and r²SCAN relaxed. They are from PBE0 with 1/ε∞ of exact exchange, in one snapshot of PET-MAD's zero-point and 300 K vibrations. The channel's edges are HSE06's at r²SCAN's lattice, with the valence edge raised as spin–orbit coupling raises r²SCAN's. The code is our DFT code, but for the channel's lattice and spin–orbit shift and the glass's ε∞, which are VASP's.", "check_against_measurements": {"summary": "This method failed its check, against internal photoemission from one group on 12 channels and photoemission from seven groups on silicon. Between channels, a change in the insulator's conduction edge over the channel's valence edge was 0.68 eV off (root mean square), where 0.5 was allowed and predicting no change gives 0.70. A change of insulator was 0.69 eV off for electrons, against 0.64, and 0.87 for holes, against 0.92. Without silica, both were about twice as far off as predicting no change. Against internal photoemission, the conduction edges of insulators other than silica lay 0.5 eV too low on silicon, on average, and 0.5 eV too high on germanium. Barriers for holes were 0.7 eV too high on average, and Al₂O₃'s and HfO₂'s on silicon 0.9 to 2.3 eV too high. Nine of the alloy channels weren't compared, SiGe among them. The channel's gap, which the barrier for electrons subtracts, is unchecked, as are the density, the permittivity and the bonds.", "properties": {}}, "caveats": ["The potential feels no long-range field, and it sets where the ions near the interface end up, and so the interface's dipole. Melting eight pairs again in r²SCAN moved their mean barriers by up to 0.7 eV, and the standard errors leave that out.", "A stack has a gap if r²SCAN gives it over 0.3 eV at its one k-point. The others are averaged in, and the mean is unsound if they are the majority.", "By our own rule, a cell is partly crystallised if its cations' strongest Bragg peak is over half a perfect crystal's. Glassy ones have 0.15 to 0.4 of it, and some lie between.", "The hybrid's gaps of these glasses can miss those of real films by about 2 eV either way. Silica's is 9.9 eV against a measured 8.9 (Afanas'ev and Stesmans, 2000)."], "this_stack": {"electron_barrier_ev": 1.973, "hole_barrier_ev": 3.657, "r2scan_gap_at_one_k_point_ev": 0.491}, "mean_of_all_stacks": {"electron_barrier_ev": 1.865, "hole_barrier_ev": 3.765, "percent_with_a_gap": 90.0}, "partly_crystallised": false, "strongest_bragg_peak_of_the_cations": 0.133, "mean_atom_of_the_channel_faces": {"bonds_to_insulator_anions": 2.0, "bonds_to_insulator_cations": 0.0, "bonds_along_the_face": 0.0, "share_with_under_four_bonds": 0.062}, "largest_force_left_ev_angstrom": 0.077, "quench_ps": 13.8, "structure_from_learned_potential": {"lattice_angstrom": [[10.88, 0.0, 0.0], [0.0, 10.88, 0.0], [0.0, 0.0, 30.939]], "sites_fractional": [["Si", 0.9792, 0.9907, 0.4381], ["Si", 0.2738, 0.2509, 0.4441], ["Si", 0.9762, 0.4609, 0.4368], ["Si", 0.2825, 0.7804, 0.4278], ["Si", 0.4877, 0.9753, 0.4382], ["Si", 0.7635, 0.2655, 0.4348], ["Si", 0.4715, 0.4694, 0.4381], ["Si", 0.7971, 0.7591, 0.4517], ["Si", 0.1286, 0.3577, 0.3976], ["Si", 0.3823, 0.1228, 0.3957], ["Si", 0.1217, 0.881, 0.3949], ["Si", 0.3729, 0.6152, 0.3938], ["Si", 0.6227, 0.3778, 0.3941], ["Si", 0.8709, 0.1228, 0.3927], ["Si", 0.6367, 0.8576, 0.4024], ["Si", 0.8777, 0.6203, 0.398], ["Si", 0.0006, 0.2465, 0.351], ["Si", 0.253, 0.0035, 0.3516], ["Si", 1.0, 0.7466, 0.3526], ["Si", 0.2409, 0.4939, 0.352], ["Si", 0.5017, 0.2488, 0.3509], ["Si", 0.7436, 0.9921, 0.3529], ["Si", 0.5044, 0.7484, 0.3536], ["Si", 0.7489, 0.505, 0.352], ["Si", 0.125, 0.125, 0.3077], ["Si", 0.375, 0.375, 0.3077], ["Si", 0.125, 0.625, 0.3077], ["Si", 0.375, 0.875, 0.3077], ["Si", 0.625, 0.125, 0.3077], ["Si", 0.875, 0.375, 0.3077], ["Si", 0.625, 0.625, 0.3077], ["Si", 0.875, 0.875, 0.3077], ["Si", 0.0, 0.0, 0.2637], ["Si", 0.25, 0.25, 0.2637], ["Si", 0.0, 0.5, 0.2637], ["Si", 0.25, 0.75, 0.2637], ["Si", 0.5, 0.0, 0.2637], ["Si", 0.75, 0.25, 0.2637], ["Si", 0.5, 0.5, 0.2637], ["Si", 0.75, 0.75, 0.2637], ["Si", 0.125, 0.375, 0.2198], ["Si", 0.375, 0.125, 0.2198], ["Si", 0.125, 0.875, 0.2198], ["Si", 0.375, 0.625, 0.2198], ["Si", 0.625, 0.375, 0.2198], ["Si", 0.875, 0.125, 0.2198], ["Si", 0.625, 0.875, 0.2198], ["Si", 0.875, 0.625, 0.2198], ["Si", 0.0, 0.25, 0.1758], ["Si", 0.25, 0.0, 0.1758], ["Si", 0.0, 0.75, 0.1758], ["Si", 0.25, 0.5, 0.1758], ["Si", 0.5, 0.25, 0.1758], ["Si", 0.75, 0.0, 0.1758], ["Si", 0.5, 0.75, 0.1758], ["Si", 0.75, 0.5, 0.1758], ["Si", 0.125, 0.125, 0.1319], ["Si", 0.375, 0.375, 0.1319], ["Si", 0.125, 0.625, 0.1319], ["Si", 0.375, 0.875, 0.1319], ["Si", 0.625, 0.125, 0.1319], ["Si", 0.875, 0.375, 0.1319], ["Si", 0.625, 0.625, 0.1319], ["Si", 0.875, 0.875, 0.1319], ["Si", 0.9994, 0.0057, 0.088], ["Si", 0.2499, 0.2488, 0.0891], ["Si", 0.0028, 0.5044, 0.0877], ["Si", 0.2484, 0.7469, 0.0869], ["Si", 0.5014, 0.0026, 0.0862], ["Si", 0.7511, 0.248, 0.0872], ["Si", 0.5015, 0.4982, 0.0867], ["Si", 0.7513, 0.7479, 0.0872], ["Si", 0.1301, 0.3773, 0.0455], ["Si", 0.3802, 0.1398, 0.0436], ["Si", 0.1266, 0.8835, 0.0454], ["Si", 0.3718, 0.6176, 0.0422], ["Si", 0.6326, 0.3761, 0.0429], ["Si", 0.8797, 0.1298, 0.0415], ["Si", 0.6268, 0.871, 0.0425], ["Si", 0.8854, 0.633, 0.0424], ["Si", 0.9898, 0.2808, 0.0001], ["Si", 0.2816, 0.9798, 0.0046], ["Si", 0.9846, 0.7906, 0.9995], ["Si", 0.264, 0.4765, 0.9961], ["Si", 0.5034, 0.2755, 0.9921], ["Si", 0.7687, 0.984, 0.0005], ["Si", 0.4784, 0.7613, 0.0004], ["Si", 0.7818, 0.4838, 0.0015], ["O", 0.4985, 0.8187, 0.5926], ["B", 0.9238, 0.226, 0.7038], ["B", 0.1192, 0.4963, 0.8168], ["O", 0.1957, 0.7167, 0.8719], ["B", 0.7645, 0.6017, 0.6183], ["B", 0.261, 0.2037, 0.8597], ["B", 0.4419, 0.7385, 0.5636], ["N", 0.7593, 0.4707, 0.6302], ["N", 0.1426, 0.1626, 0.8857], ["O", 0.0334, 0.1683, 0.5916], ["N", 0.0776, 0.2393, 0.9559], ["O", 0.3795, 0.8718, 0.9943], ["Hf", 0.1583, 0.9388, 0.688], ["O", 0.8668, 0.2668, 0.6667], ["O", 0.6833, 0.1948, 0.4713], ["O", 0.3726, 0.3653, 0.4529], ["B", 0.1561, 0.0704, 0.4962], ["O", 0.01, 0.1104, 0.7961], ["Hf", 0.5242, 0.6691, 0.8913], ["O", 0.5251, 0.9758, 0.7872], ["O", 0.5696, 0.3555, 0.9475], ["Hf", 0.2837, 0.6664, 0.8051], ["B", 0.3466, 0.3499, 0.7419], ["Hf", 0.9504, 0.5893, 0.532], ["O", 0.1313, 0.9273, 0.8761], ["O", 0.9653, 0.3074, 0.8927], ["B", 0.6265, 0.1151, 0.4989], ["B", 0.9984, 0.7883, 0.7185], ["B", 0.415, 0.7723, 0.7192], ["Hf", 0.9962, 0.5035, 0.7376], ["O", 0.7927, 0.0334, 0.6114], ["N", 0.7682, 0.8638, 0.5635], ["O", 0.2638, 0.2557, 0.8186], ["O", 0.5189, 0.79, 0.6941], ["O", 0.6009, 0.441, 0.8192], ["O", 0.8667, 0.3638, 0.453], ["B", 0.4918, 0.5468, 0.5221], ["O", 0.7897, 0.6375, 0.5748], ["O", 0.6478, 0.1189, 0.5414], ["O", 0.1866, 0.5246, 0.9539], ["O", 0.9646, 0.4517, 0.5711], ["O", 0.4771, 0.8325, 0.8684], ["B", 0.9131, 0.533, 0.8383], ["Hf", 0.1271, 0.235, 0.7719], ["O", 0.0614, 0.7548, 0.9565], ["O", 0.2266, 0.3668, 0.7365], ["O", 0.767, 0.9178, 0.7108], ["O", 0.8723, 0.6158, 0.8094], ["O", 0.2129, 0.1046, 0.7312], ["Hf", 0.5564, 0.5693, 0.7729], ["O", 0.2455, 0.8442, 0.8154], ["O", 0.4122, 0.4284, 0.7693], ["O", 0.7534, 0.6892, 0.6488], ["Hf", 0.7275, 0.0699, 0.6764], ["Hf", 0.6187, 0.9773, 0.5799], ["B", 0.5318, 0.2111, 0.7271], ["O", 0.5163, 0.6504, 0.5456], ["O", 0.4326, 0.2577, 0.5784], ["O", 0.4037, 0.6884, 0.7526], ["O", 0.6404, 0.2889, 0.6479], ["O", 0.0552, 0.717, 0.5534], ["O", 0.0555, 0.3979, 0.796], ["O", 0.7964, 0.2273, 0.8525], ["Hf", 0.478, 0.001, 0.8483], ["B", 0.5987, 0.0834, 0.9385], ["B", 0.4909, 0.3603, 0.5659], ["N", 0.371, 0.3707, 0.9713], ["Hf", 0.7086, 0.7422, 0.7087], ["O", 0.0351, 0.0608, 0.479], ["O", 0.4361, 0.4449, 0.5395], ["O", 0.5246, 0.5461, 0.4795], ["O", 0.2367, 0.8852, 0.6273], ["B", 0.8857, 0.7222, 0.7847], ["O", 0.0301, 0.5284, 0.4792], ["O", 0.1258, 0.5963, 0.7817], ["N", 0.7973, 0.6987, 0.5027], ["O", 0.8737, 0.8848, 0.9846], ["O", 0.8297, 0.4346, 0.7435], ["O", 0.7256, 0.5532, 0.9592], ["O", 0.8792, 0.8355, 0.8022], ["Hf", 0.1732, 0.847, 0.5664], ["O", 0.4312, 0.0407, 0.5897], ["O", 0.8702, 0.1231, 0.7202], ["O", 0.1489, 0.3273, 0.6235], ["O", 0.7011, 0.6474, 0.8913], ["O", 0.8843, 0.8823, 0.4524], ["O", 0.2507, 0.0303, 0.956], ["O", 0.1855, 0.9743, 0.5236], ["B", 0.1902, 0.8332, 0.8546], ["O", 0.4484, 0.4848, 0.901], ["B", 0.7782, 0.6008, 0.9223], ["O", 0.34, 0.0634, 0.6749], ["O", 0.2992, 0.0624, 0.8574], ["O", 0.0147, 0.2902, 0.722], ["B", 0.8711, 0.3191, 0.8643], ["O", 0.5094, 0.1424, 0.9638], ["O", 0.9797, 0.9511, 0.5874], ["O", 0.3222, 0.7491, 0.5536], ["N", 0.5857, 0.0918, 0.7215], ["O", 0.0207, 0.9071, 0.7364], ["O", 0.3377, 0.2704, 0.8889], ["O", 0.3803, 0.8713, 0.4514], ["B", 0.776, 0.7424, 0.5457], ["Hf", 0.9768, 0.3896, 0.6293], ["Hf", 0.0821, 0.6217, 0.9151], ["O", 0.7143, 0.0813, 0.7871], ["O", 0.8833, 0.3805, 0.9857], ["Hf", 0.4109, 0.3928, 0.838], ["O", 0.6092, 0.3889, 0.5782], ["O", 0.9017, 0.5999, 0.9174], ["O", 0.6177, 0.3027, 0.7408], ["O", 0.0444, 0.0431, 0.6537], ["Hf", 0.4186, 0.9142, 0.6472], ["N", 0.4033, 0.2375, 0.7239], ["O", 0.2473, 0.1487, 0.5922], ["O", 0.0356, 0.539, 0.853], ["B", 0.1808, 0.0395, 0.875], ["O", 0.5138, 0.2207, 0.8287], ["O", 0.8421, 0.4329, 0.8469], ["O", 0.0709, 0.7724, 0.6838], ["O", 0.6613, 0.7124, 0.7704], ["Hf", 0.8879, 0.9995, 0.7726], ["O", 0.5032, 0.7055, 0.9528], ["O", 0.5457, 0.0252, 0.4841], ["B", 0.669, 0.3765, 0.6164], ["B", 0.4642, 0.4125, 0.9372], ["B", 0.016, 0.0572, 0.6118], ["B", 0.6074, 0.0432, 0.7644], ["Hf", 0.7158, 0.4096, 0.6946], ["O", 0.4462, 0.6055, 0.8307], ["O", 0.3189, 0.842, 0.7058], ["Hf", 0.2625, 0.2065, 0.9466], ["O", 0.2417, 0.4912, 0.8344], ["O", 0.0067, 0.5084, 0.6747], ["N", 0.2343, 0.1665, 0.485], ["Hf", 0.6728, 0.2742, 0.808], ["N", 0.9125, 0.699, 0.7379], ["O", 0.576, 0.0608, 0.8967], ["O", 0.7052, 0.0443, 0.9575], ["B", 0.3207, 0.1372, 0.7098], ["B", 0.3719, 0.1514, 0.5865], ["B", 0.0494, 0.2325, 0.9107], ["O", 0.6139, 0.5529, 0.7101], ["B", 0.1505, 0.2208, 0.6022], ["B", 0.8507, 0.9415, 0.5866], ["O", 0.5929, 0.9817, 0.6442]]}, "structure_after_r2scan": {"lattice_angstrom": [[10.88, 0.0, 0.0], [0.0, 10.88, 0.0], [0.0, 0.0, 30.939]], "sites_fractional": [["Si", 0.9784, 0.994, 0.4373], ["Si", 0.2737, 0.2503, 0.4441], ["Si", 0.9722, 0.4647, 0.4379], ["Si", 0.2861, 0.7865, 0.4256], ["Si", 0.4884, 0.9795, 0.4377], ["Si", 0.7621, 0.2655, 0.4353], ["Si", 0.4714, 0.4688, 0.4389], ["Si", 0.7927, 0.7673, 0.4505], ["Si", 0.1269, 0.3608, 0.3997], ["Si", 0.3815, 0.1248, 0.3955], ["Si", 0.1202, 0.883, 0.3944], ["Si", 0.3736, 0.6145, 0.3944], ["Si", 0.6224, 0.3784, 0.3948], ["Si", 0.8691, 0.1243, 0.3926], ["Si", 0.636, 0.8621, 0.402], ["Si", 0.8758, 0.6235, 0.3988], ["Si", 0.0012, 0.2487, 0.3516], ["Si", 0.2546, 0.0042, 0.3511], ["Si", 0.9995, 0.7463, 0.3524], ["Si", 0.24, 0.4933, 0.3523], ["Si", 0.5021, 0.2496, 0.3508], ["Si", 0.7441, 0.9937, 0.3522], ["Si", 0.5046, 0.7498, 0.3535], ["Si", 0.7492, 0.5052, 0.3522], ["Si", 0.125, 0.125, 0.3077], ["Si", 0.375, 0.375, 0.3077], ["Si", 0.125, 0.625, 0.3077], ["Si", 0.375, 0.875, 0.3077], ["Si", 0.625, 0.125, 0.3077], ["Si", 0.875, 0.375, 0.3077], ["Si", 0.625, 0.625, 0.3077], ["Si", 0.875, 0.875, 0.3077], ["Si", 0.0, 0.0, 0.2637], ["Si", 0.25, 0.25, 0.2637], ["Si", 0.0, 0.5, 0.2637], ["Si", 0.25, 0.75, 0.2637], ["Si", 0.5, 0.0, 0.2637], ["Si", 0.75, 0.25, 0.2637], ["Si", 0.5, 0.5, 0.2637], ["Si", 0.75, 0.75, 0.2637], ["Si", 0.125, 0.375, 0.2198], ["Si", 0.375, 0.125, 0.2198], ["Si", 0.125, 0.875, 0.2198], ["Si", 0.375, 0.625, 0.2198], ["Si", 0.625, 0.375, 0.2198], ["Si", 0.875, 0.125, 0.2198], ["Si", 0.625, 0.875, 0.2198], ["Si", 0.875, 0.625, 0.2198], ["Si", 0.0, 0.25, 0.1758], ["Si", 0.25, 0.0, 0.1758], ["Si", 0.0, 0.75, 0.1758], ["Si", 0.25, 0.5, 0.1758], ["Si", 0.5, 0.25, 0.1758], ["Si", 0.75, 0.0, 0.1758], ["Si", 0.5, 0.75, 0.1758], ["Si", 0.75, 0.5, 0.1758], ["Si", 0.125, 0.125, 0.1319], ["Si", 0.375, 0.375, 0.1319], ["Si", 0.125, 0.625, 0.1319], ["Si", 0.375, 0.875, 0.1319], ["Si", 0.625, 0.125, 0.1319], ["Si", 0.875, 0.375, 0.1319], ["Si", 0.625, 0.625, 0.1319], ["Si", 0.875, 0.875, 0.1319], ["Si", 0.9979, 0.0069, 0.0881], ["Si", 0.2503, 0.248, 0.089], ["Si", 0.0025, 0.5033, 0.0879], ["Si", 0.2474, 0.749, 0.0875], ["Si", 0.5027, 0.0011, 0.0865], ["Si", 0.7475, 0.2504, 0.0874], ["Si", 0.4983, 0.5005, 0.0869], ["Si", 0.75, 0.7491, 0.0872], ["Si", 0.1267, 0.3728, 0.0451], ["Si", 0.3853, 0.1415, 0.0442], ["Si", 0.1294, 0.8877, 0.0458], ["Si", 0.367, 0.6191, 0.0419], ["Si", 0.628, 0.3801, 0.0431], ["Si", 0.8716, 0.128, 0.0419], ["Si", 0.6248, 0.8697, 0.0412], ["Si", 0.8851, 0.6332, 0.0434], ["Si", 0.9769, 0.2796, 0.0012], ["Si", 0.2845, 0.9865, 0.0053], ["Si", 0.9892, 0.7874, 0.0021], ["Si", 0.2597, 0.4755, 0.9963], ["Si", 0.5061, 0.2726, 0.9925], ["Si", 0.7709, 0.9775, 0.9992], ["Si", 0.4718, 0.7626, 0.9997], ["Si", 0.7766, 0.489, 0.0026], ["O", 0.4681, 0.83, 0.5904], ["B", 0.8954, 0.214, 0.7075], ["B", 0.0952, 0.4887, 0.8192], ["O", 0.181, 0.7114, 0.8728], ["B", 0.7374, 0.604, 0.6163], ["B", 0.2439, 0.2011, 0.8612], ["B", 0.4136, 0.7467, 0.562], ["N", 0.7276, 0.4717, 0.6271], ["N", 0.1276, 0.1582, 0.8867], ["O", 0.9957, 0.1864, 0.6004], ["N", 0.0553, 0.2306, 0.9562], ["O", 0.3769, 0.8761, 0.9919], ["Hf", 0.1284, 0.9307, 0.6893], ["O", 0.8265, 0.2508, 0.6714], ["O", 0.6871, 0.2, 0.4746], ["O", 0.3734, 0.3641, 0.453], ["B", 0.154, 0.0784, 0.4961], ["O", 0.9925, 0.0988, 0.7991], ["Hf", 0.5091, 0.6718, 0.8903], ["O", 0.5036, 0.9836, 0.7884], ["O", 0.5619, 0.3479, 0.9456], ["Hf", 0.2558, 0.6584, 0.8051], ["B", 0.3191, 0.3453, 0.7437], ["Hf", 0.9275, 0.5946, 0.5327], ["O", 0.123, 0.9229, 0.8794], ["O", 0.9455, 0.2988, 0.893], ["B", 0.6182, 0.1252, 0.5001], ["B", 0.9685, 0.7785, 0.72], ["B", 0.3865, 0.7674, 0.7182], ["Hf", 0.9456, 0.4898, 0.7473], ["O", 0.7648, 0.0398, 0.6113], ["N", 0.7415, 0.8719, 0.5626], ["O", 0.2448, 0.2489, 0.8195], ["O", 0.4907, 0.7869, 0.6936], ["O", 0.5802, 0.4492, 0.819], ["O", 0.8643, 0.3649, 0.4533], ["B", 0.4675, 0.5532, 0.5223], ["O", 0.7631, 0.6427, 0.5733], ["O", 0.6211, 0.1346, 0.5435], ["O", 0.1774, 0.5131, 0.9531], ["O", 0.9408, 0.4616, 0.5754], ["O", 0.4684, 0.8402, 0.8691], ["B", 0.8906, 0.5319, 0.8435], ["Hf", 0.1044, 0.2275, 0.7749], ["O", 0.0655, 0.7472, 0.9593], ["O", 0.1981, 0.3593, 0.7389], ["O", 0.7398, 0.9107, 0.7108], ["O", 0.854, 0.6039, 0.8094], ["O", 0.1848, 0.0991, 0.7321], ["Hf", 0.5301, 0.5696, 0.7721], ["O", 0.2166, 0.837, 0.8146], ["O", 0.3853, 0.4273, 0.7698], ["O", 0.7276, 0.6892, 0.6478], ["Hf", 0.7052, 0.0616, 0.6783], ["Hf", 0.5891, 0.9883, 0.5797], ["B", 0.5054, 0.2133, 0.7264], ["O", 0.4895, 0.6612, 0.5437], ["O", 0.3817, 0.273, 0.5777], ["O", 0.3747, 0.6822, 0.751], ["O", 0.6013, 0.306, 0.6496], ["O", 0.0279, 0.7251, 0.5543], ["O", 0.0275, 0.3872, 0.8009], ["O", 0.7842, 0.2288, 0.8469], ["Hf", 0.4714, 0.0105, 0.851], ["B", 0.6105, 0.0791, 0.9401], ["B", 0.445, 0.3733, 0.5659], ["N", 0.3676, 0.3708, 0.9719], ["Hf", 0.6828, 0.7366, 0.7086], ["O", 0.0366, 0.0735, 0.4757], ["O", 0.3957, 0.4612, 0.5395], ["O", 0.5197, 0.5397, 0.4824], ["O", 0.2083, 0.8855, 0.6279], ["B", 0.8588, 0.7163, 0.7865], ["O", 0.0158, 0.5326, 0.4821], ["O", 0.0963, 0.5849, 0.7828], ["N", 0.7819, 0.7075, 0.5019], ["O", 0.8793, 0.8797, 0.9862], ["O", 0.7841, 0.408, 0.7576], ["O", 0.7159, 0.5568, 0.9604], ["O", 0.854, 0.827, 0.8054], ["Hf", 0.1473, 0.8534, 0.5667], ["O", 0.4005, 0.0555, 0.5918], ["O", 0.8564, 0.1037, 0.7217], ["O", 0.1147, 0.3419, 0.631], ["O", 0.6859, 0.6532, 0.8926], ["O", 0.8876, 0.8851, 0.4545], ["O", 0.2535, 0.0472, 0.9579], ["O", 0.1691, 0.9831, 0.5258], ["B", 0.1735, 0.8286, 0.8556], ["O", 0.44, 0.4828, 0.9008], ["B", 0.7651, 0.6087, 0.9236], ["O", 0.3169, 0.0609, 0.6768], ["O", 0.2893, 0.0606, 0.8604], ["O", 0.9799, 0.2841, 0.7269], ["B", 0.8518, 0.3169, 0.8653], ["O", 0.542, 0.1351, 0.9721], ["O", 0.9521, 0.9668, 0.5856], ["O", 0.2931, 0.7529, 0.5528], ["N", 0.5667, 0.0966, 0.7222], ["O", 0.993, 0.8965, 0.7383], ["O", 0.3194, 0.2725, 0.8898], ["O", 0.3809, 0.8746, 0.4513], ["B", 0.7536, 0.7507, 0.5444], ["Hf", 0.9325, 0.3802, 0.6296], ["Hf", 0.0712, 0.6178, 0.9168], ["O", 0.6961, 0.0818, 0.7872], ["O", 0.8765, 0.3845, 0.9862], ["Hf", 0.3954, 0.3895, 0.8387], ["O", 0.5625, 0.3998, 0.5794], ["O", 0.8887, 0.6134, 0.9181], ["O", 0.5863, 0.308, 0.7383], ["O", 0.0144, 0.037, 0.655], ["Hf", 0.3913, 0.9165, 0.6475], ["N", 0.3753, 0.2331, 0.7257], ["O", 0.2109, 0.1576, 0.5999], ["O", 0.0145, 0.5357, 0.8555], ["B", 0.1712, 0.0359, 0.8781], ["O", 0.5028, 0.2303, 0.8274], ["O", 0.8164, 0.4373, 0.8548], ["O", 0.04, 0.7632, 0.6847], ["O", 0.6325, 0.7139, 0.7708], ["Hf", 0.8665, 0.9934, 0.7768], ["O", 0.4904, 0.7042, 0.9518], ["O", 0.5447, 0.0308, 0.4837], ["B", 0.6275, 0.3872, 0.6165], ["B", 0.458, 0.4093, 0.9367], ["B", 0.9835, 0.064, 0.6143], ["B", 0.5875, 0.0473, 0.7653], ["Hf", 0.7019, 0.4088, 0.694], ["O", 0.4208, 0.6084, 0.8305], ["O", 0.2898, 0.8375, 0.7054], ["Hf", 0.2422, 0.2218, 0.9485], ["O", 0.2185, 0.4851, 0.8356], ["O", 0.9067, 0.4801, 0.6843], ["N", 0.2403, 0.1675, 0.4867], ["Hf", 0.6639, 0.2913, 0.8032], ["N", 0.8811, 0.6921, 0.7399], ["O", 0.5693, 0.0715, 0.8991], ["O", 0.7187, 0.0238, 0.9521], ["B", 0.2939, 0.1332, 0.7117], ["B", 0.3349, 0.1626, 0.5891], ["B", 0.0299, 0.2242, 0.9111], ["O", 0.6015, 0.553, 0.7108], ["B", 0.1184, 0.2342, 0.6104], ["B", 0.8227, 0.951, 0.5851], ["O", 0.5653, 0.9849, 0.6439]]}, "definitions": "The barrier for holes is the channel's valence edge less the insulator's, and that for electrons is the insulator's conduction edge less the channel's. By our own rule, the glass's valence edge passes over one filled level for every 20 anions, which in oxides usually puts it 0.2 to 0.7 eV under the highest, and with nitrogen can put it further. Its conduction edge passes over up to as many empty levels that are spread over fewer than ten atoms.", "run_times": ["r²SCAN and HSE06 on the channel's crystal in our DFT code (8 atoms): 26 s on 16 vCPUs (Intel Xeon).", "melt, quench and vibrations of the glass with PET-MAD, 6 runs (118 atoms): 1,374 to 3,660 s each on 4 vCPUs (AMD EPYC, Intel Xeon).", "r²SCAN relaxation of the glass in our DFT code, 6 runs (118 atoms): 161 to 790 s each on 16 vCPUs (AMD EPYC, Intel Xeon).", "levels of the glass in our DFT code, once with HSE06 and twice with dielectric-dependent PBE0, 6 runs (118 atoms): 433 to 765 s each on 16 vCPUs (AMD EPYC, Intel Xeon).", "melt and quench of the insulator on the channel with PET-MAD, 10 runs (234 atoms): 495 to 1,860 s each on 16 vCPUs (AMD EPYC, Intel Xeon).", "r²SCAN relaxation of the stack in our DFT code, 10 runs (234 atoms): 176 to 423 s each on 16 vCPUs (AMD EPYC, Intel Xeon)."]}